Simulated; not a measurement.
{"material": "amorphous Ti₀.₆Ge₀.₄O₂ on GaN", "family": "amorphous insulators on GaN and silicon carbide", "design": {"channel": "GaN", "host": "Ti", "guest": "Ge", "share": 0.4, "nitrogen": 0}, "what": "one periodic stack of amorphous Ti₀.₆Ge₀.₄O₂ and GaN(0001), with two interfaces", "formula": "Ga120Ti23Ge15H18N120O85", "method": "Quenched from the melt with the learned potential PET-MAD, and partly relaxed in r²SCAN with the channel's inner planes held. The barriers use this stack's line-up, HSE06 edges for the channel, and dielectric-dependent PBE0 edges for the vibrating glass. The channel is two mirrored halves, whose backs are capped with hydrogen and face each other across a gap.", "check_against_measurements": {"summary": "Barriers for holes were compared with 18 photoemission values from three groups, mostly of simple oxides on GaN. A change of insulator within one group's values was 0.63 eV off, against 1.03 eV for predicting no change, but among the metal oxides alone it was hardly better than predicting no change. Barriers for electrons failed the same check (1.6 eV off, no better than no change), and oxynitrides, the interface's own dipole and the other properties are unchecked.", "properties": {"barrier for holes": {"bar": "missed, with an error in a change of 0.63 eV, where 0.5 was allowed and predicting no change gives 1.03", "least_change_taken_as_resolved": "0.65 eV"}}, "failed": {"barrier for electrons": "an error in a change of 1.63 eV, against a bar of 0.50 and 1.60 for predicting no change"}}, "known_limit": "Against 12 measured cases on GaN and SiC, ten of this method's conduction edges were within about 0.8 eV, as often high as low. MgO's was about 3 eV too low, and that of an oxide of Al and Ti 1.5 eV too high. So a change in the barrier for electrons between insulators was no better than predicting none.", "caveats": ["By our own rule, a cell is partly crystallised if its cations' strongest Bragg peak is over half a perfect crystal's. Glassy ones have 0.15 to 0.4 of it, and some lie between.", "The hybrid's gaps of these glasses can miss those of real films by about 2 eV either way. Silica's is 9.9 eV against a measured 8.9 (Afanas'ev and Stesmans, 2000), and MgO's barriers on GaN are 2.3 eV for holes and 0.1 for electrons, against a measured 1.2 and 2.8 (Supardan and colleagues, 2019)."], "against_photoemission": "This very pair wasn't compared. In the check's TiO₂ on GaN, the insulator's conduction edge over the channel's valence edge is 0.53 eV above one group's measured value, and the barrier for holes is 0.34 eV above one group's measured value. This design may miss by another amount.", "quench_ps": 13.8, "partly_crystallised": false, "strongest_bragg_peak_of_the_cations": 0.273, "barriers_ev": {"electrons": 1.601, "holes": 1.169}, "r2scan_gap_at_one_k_point_ev": 2.17, "largest_force_left_ev_angstrom": 0.054, "structure_from_learned_potential": {"lattice_angstrom": [[9.567, 5.524, 0.0], [-9.567, 5.524, 0.0], [0.0, 0.0, 47.638]], "sites_fractional": [["Ga", 0.0019, 0.5043, 0.5869], ["Ga", 0.1674, 0.8339, 0.5864], ["Ga", 0.9984, 0.0016, 0.5885], ["Ga", 0.168, 0.3378, 0.5903], ["Ga", 0.3327, 0.6653, 0.5867], ["Ga", 0.3347, 0.1651, 0.5881], ["Ga", 0.498, 0.4965, 0.5899], ["Ga", 0.6626, 0.8358, 0.5882], ["Ga", 0.5004, 1.0, 0.5874], ["Ga", 0.6694, 0.3351, 0.5864], ["Ga", 0.8326, 0.6709, 0.5897], ["Ga", 0.835, 0.1736, 0.5905], ["N", 0.1688, 0.6687, 0.574], ["N", 0.3351, 0.0017, 0.5742], ["N", 0.1678, 0.1691, 0.577], ["N", 0.3345, 0.4981, 0.5753], ["N", 0.4989, 0.8337, 0.5742], ["N", 0.4998, 0.3333, 0.575], ["N", 0.662, 0.6663, 0.5763], ["N", 0.8308, 0.0041, 0.5759], ["N", 0.6677, 0.1668, 0.5751], ["N", 0.8345, 0.5059, 0.5754], ["N", 0.9996, 0.8351, 0.5752], ["N", 0.0016, 0.3349, 0.5752], ["Ga", 0.1672, 0.6669, 0.5336], ["Ga", 0.334, 0.0006, 0.5338], ["Ga", 0.1669, 0.1674, 0.535], ["Ga", 0.3335, 0.499, 0.5345], ["Ga", 0.5002, 0.8334, 0.5338], ["Ga", 0.4997, 0.3336, 0.5342], ["Ga", 0.6656, 0.6662, 0.5349], ["Ga", 0.8327, 0.001, 0.5348], ["Ga", 0.6674, 0.1663, 0.5343], ["Ga", 0.8337, 0.5015, 0.5343], ["Ga", 0.9995, 0.8334, 0.5344], ["Ga", 0.0002, 0.3328, 0.5346], ["N", 0.0, 0.5, 0.521], ["N", 0.1667, 0.8333, 0.521], ["N", 0.0, 0.0, 0.521], ["N", 0.1667, 0.3333, 0.521], ["N", 0.3333, 0.6667, 0.521], ["N", 0.3333, 0.1667, 0.521], ["N", 0.5, 0.5, 0.521], ["N", 0.6667, 0.8333, 0.521], ["N", 0.5, 0.0, 0.521], ["N", 0.6667, 0.3333, 0.521], ["N", 0.8333, 0.6667, 0.521], ["N", 0.8333, 0.1667, 0.521], ["Ga", 0.0, 0.5, 0.4799], ["Ga", 0.1667, 0.8333, 0.4799], ["Ga", 0.0, 0.0, 0.4799], ["Ga", 0.1667, 0.3333, 0.4799], ["Ga", 0.3333, 0.6667, 0.4799], ["Ga", 0.3333, 0.1667, 0.4799], ["Ga", 0.5, 0.5, 0.4799], ["Ga", 0.6667, 0.8333, 0.4799], ["Ga", 0.5, 0.0, 0.4799], ["Ga", 0.6667, 0.3333, 0.4799], ["Ga", 0.8333, 0.6667, 0.4799], ["Ga", 0.8333, 0.1667, 0.4799], ["N", 0.1667, 0.6667, 0.4665], ["N", 0.3333, 1.0, 0.4665], ["N", 0.1667, 0.1667, 0.4665], ["N", 0.3333, 0.5, 0.4665], ["N", 0.5, 0.8333, 0.4665], ["N", 0.5, 0.3333, 0.4665], ["N", 0.6667, 0.6667, 0.4665], ["N", 0.8333, 1.0, 0.4665], ["N", 0.6667, 0.1667, 0.4665], ["N", 0.8333, 0.5, 0.4665], ["N", 0.0, 0.8333, 0.4665], ["N", 1.0, 0.3333, 0.4665], ["Ga", 0.1667, 0.6667, 0.4254], ["Ga", 0.3333, 1.0, 0.4254], ["Ga", 0.1667, 0.1667, 0.4254], ["Ga", 0.3333, 0.5, 0.4254], ["Ga", 0.5, 0.8333, 0.4254], ["Ga", 0.5, 0.3333, 0.4254], ["Ga", 0.6667, 0.6667, 0.4254], ["Ga", 0.8333, 1.0, 0.4254], ["Ga", 0.6667, 0.1667, 0.4254], ["Ga", 0.8333, 0.5, 0.4254], ["Ga", 0.0, 0.8333, 0.4254], ["Ga", 1.0, 0.3333, 0.4254], ["N", 0.0, 0.5, 0.412], ["N", 0.1667, 0.8333, 0.412], ["N", 0.0, 0.0, 0.412], ["N", 0.1667, 0.3333, 0.412], ["N", 0.3333, 0.6667, 0.412], ["N", 0.3333, 0.1667, 0.412], ["N", 0.5, 0.5, 0.412], ["N", 0.6667, 0.8333, 0.412], ["N", 0.5, 0.0, 0.412], ["N", 0.6667, 0.3333, 0.412], ["N", 0.8333, 0.6667, 0.412], ["N", 0.8333, 0.1667, 0.412], ["Ga", 0.0, 0.5, 0.3709], ["Ga", 0.1667, 0.8333, 0.3709], ["Ga", 0.0, 0.0, 0.3709], ["Ga", 0.1667, 0.3333, 0.3709], ["Ga", 0.3333, 0.6667, 0.3709], ["Ga", 0.3333, 0.1667, 0.3709], ["Ga", 0.5, 0.5, 0.3709], ["Ga", 0.6667, 0.8333, 0.3709], ["Ga", 0.5, 0.0, 0.3709], ["Ga", 0.6667, 0.3333, 0.3709], ["Ga", 0.8333, 0.6667, 0.3709], ["Ga", 0.8333, 0.1667, 0.3709], ["N", 0.1667, 0.6667, 0.3575], ["N", 0.3333, 1.0, 0.3575], ["N", 0.1667, 0.1667, 0.3575], ["N", 0.3333, 0.5, 0.3575], ["N", 0.5, 0.8333, 0.3575], ["N", 0.5, 0.3333, 0.3575], ["N", 0.6667, 0.6667, 0.3575], ["N", 0.8333, 1.0, 0.3575], ["N", 0.6667, 0.1667, 0.3575], ["N", 0.8333, 0.5, 0.3575], ["N", 0.0, 0.8333, 0.3575], ["N", 1.0, 0.3333, 0.3575], ["H", 0.3333, 1.0, 0.3361], ["H", 0.1667, 0.1667, 0.3361], ["H", 0.3333, 0.5, 0.3361], ["H", 0.5, 0.8333, 0.3361], ["H", 0.6667, 0.6667, 0.3361], ["H", 0.6667, 0.1667, 0.3361], ["H", 0.8333, 0.5, 0.3361], ["H", 0.0, 0.8333, 0.3361], ["H", 1.0, 0.3333, 0.3361], ["Ga", 0.9986, 0.5021, 0.002], ["Ga", 0.1691, 0.8303, 0.0008], ["Ga", 0.9974, 0.9979, 0.9991], ["Ga", 0.169, 0.3334, 0.0014], ["Ga", 0.3252, 0.6628, 0.0011], ["Ga", 0.3308, 0.1603, 0.9996], ["Ga", 0.498, 0.4986, 0.0004], ["Ga", 0.6615, 0.8342, 0.999], ["Ga", 0.4986, 0.9999, 0.9989], ["Ga", 0.6682, 0.3304, 0.9996], ["Ga", 0.8265, 0.6601, 0.0002], ["Ga", 0.8321, 0.1656, 0.0011], ["N", 0.1629, 0.6646, 0.0157], ["N", 0.3343, 0.9991, 0.0146], ["N", 0.165, 0.1636, 0.0135], ["N", 0.334, 0.4975, 0.0143], ["N", 0.4934, 0.831, 0.0128], ["N", 0.4996, 0.3317, 0.012], ["N", 0.6623, 0.6674, 0.013], ["N", 0.8304, 0.9972, 0.0135], ["N", 0.6654, 0.1629, 0.0138], ["N", 0.8281, 0.4966, 0.0148], ["N", 0.9971, 0.8298, 0.0116], ["N", 0.0014, 0.3338, 0.0132], ["Ga", 0.1665, 0.6668, 0.0554], ["Ga", 0.3341, 0.0, 0.0547], ["Ga", 0.1666, 0.1657, 0.0544], ["Ga", 0.3337, 0.4998, 0.0549], ["Ga", 0.4992, 0.8336, 0.054], ["Ga", 0.5001, 0.3328, 0.0538], ["Ga", 0.6661, 0.6672, 0.0542], ["Ga", 0.8329, 0.9992, 0.0543], ["Ga", 0.666, 0.1659, 0.0545], ["Ga", 0.8323, 0.4994, 0.0549], ["Ga", 0.9999, 0.833, 0.0537], ["Ga", 0.0003, 0.3336, 0.0546], ["N", 0.0, 0.5, 0.068], ["N", 0.1667, 0.8333, 0.068], ["N", 0.0, 0.0, 0.068], ["N", 0.1667, 0.3333, 0.068], ["N", 0.3333, 0.6667, 0.068], ["N", 0.3333, 0.1667, 0.068], ["N", 0.5, 0.5, 0.068], ["N", 0.6667, 0.8333, 0.068], ["N", 0.5, 0.0, 0.068], ["N", 0.6667, 0.3333, 0.068], ["N", 0.8333, 0.6667, 0.068], ["N", 0.8333, 0.1667, 0.068], ["Ga", 0.0, 0.5, 0.109], ["Ga", 0.1667, 0.8333, 0.109], ["Ga", 0.0, 0.0, 0.109], ["Ga", 0.1667, 0.3333, 0.109], ["Ga", 0.3333, 0.6667, 0.109], ["Ga", 0.3333, 0.1667, 0.109], ["Ga", 0.5, 0.5, 0.109], ["Ga", 0.6667, 0.8333, 0.109], ["Ga", 0.5, 0.0, 0.109], ["Ga", 0.6667, 0.3333, 0.109], ["Ga", 0.8333, 0.6667, 0.109], ["Ga", 0.8333, 0.1667, 0.109], ["N", 0.1667, 0.6667, 0.1225], ["N", 0.3333, 1.0, 0.1225], ["N", 0.1667, 0.1667, 0.1225], ["N", 0.3333, 0.5, 0.1225], ["N", 0.5, 0.8333, 0.1225], ["N", 0.5, 0.3333, 0.1225], ["N", 0.6667, 0.6667, 0.1225], ["N", 0.8333, 1.0, 0.1225], ["N", 0.6667, 0.1667, 0.1225], ["N", 0.8333, 0.5, 0.1225], ["N", 0.0, 0.8333, 0.1225], ["N", 1.0, 0.3333, 0.1225], ["Ga", 0.1667, 0.6667, 0.1636], ["Ga", 0.3333, 1.0, 0.1636], ["Ga", 0.1667, 0.1667, 0.1636], ["Ga", 0.3333, 0.5, 0.1636], ["Ga", 0.5, 0.8333, 0.1636], ["Ga", 0.5, 0.3333, 0.1636], ["Ga", 0.6667, 0.6667, 0.1636], ["Ga", 0.8333, 1.0, 0.1636], ["Ga", 0.6667, 0.1667, 0.1636], ["Ga", 0.8333, 0.5, 0.1636], ["Ga", 0.0, 0.8333, 0.1636], ["Ga", 1.0, 0.3333, 0.1636], ["N", 0.0, 0.5, 0.177], ["N", 0.1667, 0.8333, 0.177], ["N", 0.0, 0.0, 0.177], ["N", 0.1667, 0.3333, 0.177], ["N", 0.3333, 0.6667, 0.177], ["N", 0.3333, 0.1667, 0.177], ["N", 0.5, 0.5, 0.177], ["N", 0.6667, 0.8333, 0.177], ["N", 0.5, 0.0, 0.177], ["N", 0.6667, 0.3333, 0.177], ["N", 0.8333, 0.6667, 0.177], ["N", 0.8333, 0.1667, 0.177], ["Ga", 0.0, 0.5, 0.2181], ["Ga", 0.1667, 0.8333, 0.2181], ["Ga", 0.0, 0.0, 0.2181], ["Ga", 0.1667, 0.3333, 0.2181], ["Ga", 0.3333, 0.6667, 0.2181], ["Ga", 0.3333, 0.1667, 0.2181], ["Ga", 0.5, 0.5, 0.2181], ["Ga", 0.6667, 0.8333, 0.2181], ["Ga", 0.5, 0.0, 0.2181], ["Ga", 0.6667, 0.3333, 0.2181], ["Ga", 0.8333, 0.6667, 0.2181], ["Ga", 0.8333, 0.1667, 0.2181], ["N", 0.1667, 0.6667, 0.2315], ["N", 0.3333, 1.0, 0.2315], ["N", 0.1667, 0.1667, 0.2315], ["N", 0.3333, 0.5, 0.2315], ["N", 0.5, 0.8333, 0.2315], ["N", 0.5, 0.3333, 0.2315], ["N", 0.6667, 0.6667, 0.2315], ["N", 0.8333, 1.0, 0.2315], ["N", 0.6667, 0.1667, 0.2315], ["N", 0.8333, 0.5, 0.2315], ["N", 0.0, 0.8333, 0.2315], ["N", 1.0, 0.3333, 0.2315], ["H", 0.3333, 1.0, 0.2529], ["H", 0.1667, 0.1667, 0.2529], ["H", 0.3333, 0.5, 0.2529], ["H", 0.5, 0.8333, 0.2529], ["H", 0.6667, 0.6667, 0.2529], ["H", 0.6667, 0.1667, 0.2529], ["H", 0.8333, 0.5, 0.2529], ["H", 0.0, 0.8333, 0.2529], ["H", 1.0, 0.3333, 0.2529], ["O", 0.4086, 0.3499, 0.8061], ["Ti", 0.8231, 0.8521, 0.6433], ["O", 0.1685, 0.2989, 0.9611], ["O", 0.8384, 0.4549, 0.7871], ["O", 0.3851, 0.0995, 0.8261], ["O", 0.0357, 0.9621, 0.8212], ["O", 0.555, 0.8157, 0.8778], ["O", 0.1872, 0.9736, 0.6724], ["O", 0.443, 0.3862, 0.7416], ["O", 0.0227, 0.5256, 0.6249], ["O", 0.6203, 0.1732, 0.7237], ["O", 0.8288, 0.9688, 0.8572], ["O", 0.0031, 0.0496, 0.7673], ["Ge", 0.3339, 0.9908, 0.9477], ["O", 0.3669, 0.5204, 0.8559], ["Ti", 0.9204, 0.5474, 0.9327], ["O", 0.5064, 0.0278, 0.9594], ["Ti", 0.4, 0.7874, 0.7046], ["Ti", 0.6976, 0.0054, 0.8685], ["O", 0.7121, 0.4542, 0.7378], ["O", 0.2652, 0.9546, 0.9138], ["O", 0.5056, 0.2033, 0.7707], ["O", 0.3636, 0.3099, 0.9152], ["O", 0.1164, 0.1576, 0.6955], ["Ti", 0.3083, 0.9706, 0.6484], ["Ti", 0.9952, 0.433, 0.7937], ["Ge", 0.5072, 0.3169, 0.6421], ["O", 0.2226, 0.831, 0.9646], ["O", 0.6596, 0.3313, 0.6249], ["O", 0.3202, 0.1305, 0.9618], ["O", 0.0633, 0.9037, 0.7224], ["Ge", 0.0306, 0.9276, 0.7858], ["Ge", 0.2354, 0.5121, 0.7492], ["O", 0.2251, 0.2197, 0.8476], ["O", 0.4619, 0.9319, 0.7873], ["Ge", 0.0523, 0.9813, 0.6911], ["O", 0.0851, 0.4625, 0.869], ["O", 0.2138, 0.9787, 0.7741], ["Ti", 0.5561, 0.2858, 0.7359], ["O", 0.6536, 0.85, 0.6288], ["Ge", 0.6519, 0.5921, 0.9383], ["O", 0.53, 0.7407, 0.8188], ["Ti", 0.3231, 0.5077, 0.6565], ["O", 0.9796, 0.5367, 0.9655], ["Ge", 0.8684, 0.0914, 0.7675], ["O", 0.6519, 0.577, 0.7823], ["O", 0.7721, 0.6078, 0.9633], ["Ti", 0.5196, 0.3181, 0.9005], ["Ti", 0.085, 0.8423, 0.9], ["O", 0.3087, 0.7391, 0.8487], ["Ti", 0.5848, 0.8395, 0.9254], ["O", 0.514, 0.327, 0.8626], ["Ti", 0.2793, 0.2922, 0.7129], ["O", 0.5703, 0.8886, 0.7194], ["O", 0.3056, 0.6237, 0.7209], ["Ti", 0.0212, 0.3999, 0.6469], ["O", 0.095, 0.5213, 0.7627], ["O", 0.0676, 0.7486, 0.8681], ["O", 0.6681, 0.4738, 0.9158], ["O", 0.8508, 0.177, 0.9619], ["Ge", 0.389, 0.2543, 0.8364], ["O", 0.2593, 0.5795, 0.9671], ["O", 0.3649, 0.6661, 0.6246], ["O", 0.8469, 0.2288, 0.6282], ["Ti", 0.8017, 0.5705, 0.769], ["Ge", 0.2497, 0.6334, 0.9333], ["O", 0.1831, 0.3471, 0.7352], ["Ge", 0.3158, 0.4013, 0.938], ["O", 0.3764, 0.8655, 0.6689], ["O", 0.938, 0.7178, 0.9208], ["O", 0.0434, 0.5793, 0.8201], ["O", 0.8727, 0.3677, 0.6722], ["O", 0.3431, 0.1541, 0.7203], ["Ti", 0.2401, 0.9752, 0.7335], ["O", 0.7869, 0.2025, 0.8719], ["O", 0.9031, 0.2421, 0.7848], ["Ti", 0.1853, 0.378, 0.8469], ["O", 0.9397, 0.7575, 0.7737], ["Ti", 0.4681, 0.4687, 0.7767], ["O", 0.4941, 0.9779, 0.6263], ["O", 0.1731, 0.4995, 0.6712], ["O", 0.6934, 0.0816, 0.6768], ["O", 0.817, 0.7047, 0.627], ["Ti", 0.7209, 0.2375, 0.657], ["Ge", 0.4815, 0.8213, 0.6439], ["O", 0.8815, 0.8799, 0.6796], ["O", 0.4751, 0.4503, 0.6294], ["O", 0.8404, 0.1056, 0.7313], ["O", 0.4, 0.7881, 0.9253], ["O", 0.1928, 0.8538, 0.6243], ["Ge", 0.4437, 0.7003, 0.8517], ["O", 0.5556, 0.1847, 0.9121], ["Ge", 0.6871, 0.0667, 0.7139], ["O", 0.9837, 0.0105, 0.9606], ["Ti", 0.398, 0.0514, 0.7912], ["O", 0.4648, 0.7004, 0.6719], ["O", 0.1366, 0.4046, 0.8141], ["O", 0.6298, 0.7, 0.9161], ["Ti", 0.1223, 0.6352, 0.8529], ["O", 0.6875, 0.0227, 0.9135], ["O", 0.6356, 0.8377, 0.9613], ["O", 0.6896, 0.3073, 0.962], ["Ti", 0.9487, 0.2996, 0.8881], ["O", 0.1036, 0.6215, 0.9167], ["O", 0.1714, 0.3719, 0.6286], ["Ti", 0.0214, 0.0476, 0.8541], ["O", 0.3642, 0.1562, 0.6276], ["O", 0.9638, 0.9945, 0.6263], ["Ge", 0.9891, 0.1579, 0.9476], ["O", 0.7239, 0.944, 0.7823], ["O", 0.6211, 0.0137, 0.835], ["Ge", 0.5884, 0.9085, 0.8056], ["O", 0.3718, 0.5597, 0.7729], ["O", 0.0528, 0.976, 0.8847], ["O", 0.8564, 0.3584, 0.9173], ["O", 0.0065, 0.2083, 0.9135], ["O", 0.555, 0.2583, 0.6718], ["O", 0.2745, 0.501, 0.9164], ["O", 0.0221, 0.2189, 0.8607], ["Ti", 0.6933, 0.1966, 0.9356], ["O", 0.3574, 0.4011, 0.6816], ["O", 0.4791, 0.4941, 0.9588], ["O", 0.3131, 0.874, 0.7231]]}, "structure_after_r2scan": {"lattice_angstrom": [[9.567, 5.524, 0.0], [-9.567, 5.524, 0.0], [0.0, 0.0, 47.638]], "sites_fractional": [["Ga", 0.0026, 0.504, 0.5874], ["Ga", 0.1687, 0.8336, 0.5869], ["Ga", 0.9989, 0.0008, 0.5887], ["Ga", 0.1685, 0.3374, 0.5907], ["Ga", 0.3338, 0.6651, 0.5872], ["Ga", 0.3354, 0.1641, 0.5881], ["Ga", 0.4989, 0.4955, 0.5903], ["Ga", 0.6636, 0.8352, 0.5887], ["Ga", 0.5012, 0.9996, 0.5878], ["Ga", 0.6706, 0.3349, 0.5865], ["Ga", 0.8333, 0.6703, 0.5901], ["Ga", 0.8357, 0.173, 0.5904], ["N", 0.1697, 0.6682, 0.5743], ["N", 0.336, 0.001, 0.5742], ["N", 0.1684, 0.1688, 0.5772], ["N", 0.3355, 0.4979, 0.5756], ["N", 0.4999, 0.8334, 0.5744], ["N", 0.5007, 0.3329, 0.575], ["N", 0.6629, 0.6659, 0.5765], ["N", 0.8315, 0.0034, 0.576], ["N", 0.6685, 0.1666, 0.5751], ["N", 0.8356, 0.5058, 0.5754], ["N", 0.0008, 0.8347, 0.5755], ["N", 0.0026, 0.3352, 0.5754], ["Ga", 0.1673, 0.6669, 0.5338], ["Ga", 0.3341, 0.0004, 0.5339], ["Ga", 0.1669, 0.1675, 0.5352], ["Ga", 0.3337, 0.4991, 0.5347], ["Ga", 0.5003, 0.8335, 0.534], ["Ga", 0.4998, 0.3337, 0.5343], ["Ga", 0.6656, 0.6662, 0.5351], ["Ga", 0.8327, 0.0009, 0.5349], ["Ga", 0.6673, 0.1662, 0.5343], ["Ga", 0.834, 0.5017, 0.5344], ["Ga", 0.9996, 0.8333, 0.5346], ["Ga", 0.0004, 0.333, 0.5347], ["N", 0.0, 0.5, 0.521], ["N", 0.1667, 0.8333, 0.521], ["N", 0.0, 0.0, 0.521], ["N", 0.1667, 0.3333, 0.521], ["N", 0.3333, 0.6667, 0.521], ["N", 0.3333, 0.1667, 0.521], ["N", 0.5, 0.5, 0.521], ["N", 0.6667, 0.8333, 0.521], ["N", 0.5, 0.0, 0.521], ["N", 0.6667, 0.3333, 0.521], ["N", 0.8333, 0.6667, 0.521], ["N", 0.8333, 0.1667, 0.521], ["Ga", 0.0, 0.5, 0.4799], ["Ga", 0.1667, 0.8333, 0.4799], ["Ga", 0.0, 0.0, 0.4799], ["Ga", 0.1667, 0.3333, 0.4799], ["Ga", 0.3333, 0.6667, 0.4799], ["Ga", 0.3333, 0.1667, 0.4799], ["Ga", 0.5, 0.5, 0.4799], ["Ga", 0.6667, 0.8333, 0.4799], ["Ga", 0.5, 0.0, 0.4799], ["Ga", 0.6667, 0.3333, 0.4799], ["Ga", 0.8333, 0.6667, 0.4799], ["Ga", 0.8333, 0.1667, 0.4799], ["N", 0.1667, 0.6667, 0.4665], ["N", 0.3333, 1.0, 0.4665], ["N", 0.1667, 0.1667, 0.4665], ["N", 0.3333, 0.5, 0.4665], ["N", 0.5, 0.8333, 0.4665], ["N", 0.5, 0.3333, 0.4665], ["N", 0.6667, 0.6667, 0.4665], ["N", 0.8333, 1.0, 0.4665], ["N", 0.6667, 0.1667, 0.4665], ["N", 0.8333, 0.5, 0.4665], ["N", 0.0, 0.8333, 0.4665], ["N", 1.0, 0.3333, 0.4665], ["Ga", 0.1667, 0.6667, 0.4254], ["Ga", 0.3333, 1.0, 0.4254], ["Ga", 0.1667, 0.1667, 0.4254], ["Ga", 0.3333, 0.5, 0.4254], ["Ga", 0.5, 0.8333, 0.4254], ["Ga", 0.5, 0.3333, 0.4254], ["Ga", 0.6667, 0.6667, 0.4254], ["Ga", 0.8333, 1.0, 0.4254], ["Ga", 0.6667, 0.1667, 0.4254], ["Ga", 0.8333, 0.5, 0.4254], ["Ga", 0.0, 0.8333, 0.4254], ["Ga", 1.0, 0.3333, 0.4254], ["N", 0.0, 0.5, 0.412], ["N", 0.1667, 0.8333, 0.412], ["N", 0.0, 0.0, 0.412], ["N", 0.1667, 0.3333, 0.412], ["N", 0.3333, 0.6667, 0.412], ["N", 0.3333, 0.1667, 0.412], ["N", 0.5, 0.5, 0.412], ["N", 0.6667, 0.8333, 0.412], ["N", 0.5, 0.0, 0.412], ["N", 0.6667, 0.3333, 0.412], ["N", 0.8333, 0.6667, 0.412], ["N", 0.8333, 0.1667, 0.412], ["Ga", 0.0, 0.5, 0.3709], ["Ga", 0.1667, 0.8333, 0.3709], ["Ga", 0.0, 0.0, 0.3709], ["Ga", 0.1667, 0.3333, 0.3709], ["Ga", 0.3333, 0.6667, 0.3709], ["Ga", 0.3333, 0.1667, 0.3709], ["Ga", 0.5, 0.5, 0.3709], ["Ga", 0.6667, 0.8333, 0.3709], ["Ga", 0.5, 0.0, 0.3709], ["Ga", 0.6667, 0.3333, 0.3709], ["Ga", 0.8333, 0.6667, 0.3709], ["Ga", 0.8333, 0.1667, 0.3709], ["N", 0.1667, 0.6667, 0.3575], ["N", 0.3333, 1.0, 0.3575], ["N", 0.1667, 0.1667, 0.3575], ["N", 0.3333, 0.5, 0.3575], ["N", 0.5, 0.8333, 0.3575], ["N", 0.5, 0.3333, 0.3575], ["N", 0.6667, 0.6667, 0.3575], ["N", 0.8333, 1.0, 0.3575], ["N", 0.6667, 0.1667, 0.3575], ["N", 0.8333, 0.5, 0.3575], ["N", 0.0, 0.8333, 0.3575], ["N", 1.0, 0.3333, 0.3575], ["H", 0.3333, 1.0, 0.3361], ["H", 0.1667, 0.1667, 0.3361], ["H", 0.3333, 0.5, 0.3361], ["H", 0.5, 0.8333, 0.3361], ["H", 0.6667, 0.6667, 0.3361], ["H", 0.6667, 0.1667, 0.3361], ["H", 0.8333, 0.5, 0.3361], ["H", 0.0, 0.8333, 0.3361], ["H", 1.0, 0.3333, 0.3361], ["Ga", 1.0, 0.5039, 0.0019], ["Ga", 0.1706, 0.8316, 0.0006], ["Ga", 0.9985, 0.9989, 0.9991], ["Ga", 0.1704, 0.3347, 0.0015], ["Ga", 0.3267, 0.6639, 0.0012], ["Ga", 0.3315, 0.1611, 0.9996], ["Ga", 0.4993, 0.4995, 0.0004], ["Ga", 0.6629, 0.8357, 0.9991], ["Ga", 0.5, 0.0012, 0.9989], ["Ga", 0.6694, 0.3313, 0.9995], ["Ga", 0.8275, 0.6613, 0.0], ["Ga", 0.8337, 0.1669, 0.001], ["N", 0.1645, 0.6661, 0.0157], ["N", 0.3358, 0.0002, 0.0146], ["N", 0.166, 0.1647, 0.0135], ["N", 0.3354, 0.4985, 0.0143], ["N", 0.4948, 0.8324, 0.0128], ["N", 0.5007, 0.3325, 0.012], ["N", 0.6633, 0.6683, 0.013], ["N", 0.8319, 0.9987, 0.0135], ["N", 0.6671, 0.1642, 0.0137], ["N", 0.8293, 0.4979, 0.0147], ["N", 0.9983, 0.8308, 0.0115], ["N", 0.0028, 0.3355, 0.0131], ["Ga", 0.1666, 0.667, 0.0554], ["Ga", 0.3342, 0.0001, 0.0546], ["Ga", 0.1667, 0.1659, 0.0543], ["Ga", 0.3338, 0.4999, 0.0549], ["Ga", 0.4993, 0.8339, 0.054], ["Ga", 0.5002, 0.3329, 0.0538], ["Ga", 0.6661, 0.6673, 0.0542], ["Ga", 0.8331, 0.9995, 0.0543], ["Ga", 0.6661, 0.1659, 0.0544], ["Ga", 0.8323, 0.4996, 0.0548], ["Ga", 1.0, 0.833, 0.0536], ["Ga", 0.0005, 0.3338, 0.0545], ["N", 0.0, 0.5, 0.068], ["N", 0.1667, 0.8333, 0.068], ["N", 0.0, 0.0, 0.068], ["N", 0.1667, 0.3333, 0.068], ["N", 0.3333, 0.6667, 0.068], ["N", 0.3333, 0.1667, 0.068], ["N", 0.5, 0.5, 0.068], ["N", 0.6667, 0.8333, 0.068], ["N", 0.5, 0.0, 0.068], ["N", 0.6667, 0.3333, 0.068], ["N", 0.8333, 0.6667, 0.068], ["N", 0.8333, 0.1667, 0.068], ["Ga", 0.0, 0.5, 0.109], ["Ga", 0.1667, 0.8333, 0.109], ["Ga", 0.0, 0.0, 0.109], ["Ga", 0.1667, 0.3333, 0.109], ["Ga", 0.3333, 0.6667, 0.109], ["Ga", 0.3333, 0.1667, 0.109], ["Ga", 0.5, 0.5, 0.109], ["Ga", 0.6667, 0.8333, 0.109], ["Ga", 0.5, 0.0, 0.109], ["Ga", 0.6667, 0.3333, 0.109], ["Ga", 0.8333, 0.6667, 0.109], ["Ga", 0.8333, 0.1667, 0.109], ["N", 0.1667, 0.6667, 0.1225], ["N", 0.3333, 1.0, 0.1225], ["N", 0.1667, 0.1667, 0.1225], ["N", 0.3333, 0.5, 0.1225], ["N", 0.5, 0.8333, 0.1225], ["N", 0.5, 0.3333, 0.1225], ["N", 0.6667, 0.6667, 0.1225], ["N", 0.8333, 1.0, 0.1225], ["N", 0.6667, 0.1667, 0.1225], ["N", 0.8333, 0.5, 0.1225], ["N", 0.0, 0.8333, 0.1225], ["N", 1.0, 0.3333, 0.1225], ["Ga", 0.1667, 0.6667, 0.1636], ["Ga", 0.3333, 1.0, 0.1636], ["Ga", 0.1667, 0.1667, 0.1636], ["Ga", 0.3333, 0.5, 0.1636], ["Ga", 0.5, 0.8333, 0.1636], ["Ga", 0.5, 0.3333, 0.1636], ["Ga", 0.6667, 0.6667, 0.1636], ["Ga", 0.8333, 1.0, 0.1636], ["Ga", 0.6667, 0.1667, 0.1636], ["Ga", 0.8333, 0.5, 0.1636], ["Ga", 0.0, 0.8333, 0.1636], ["Ga", 1.0, 0.3333, 0.1636], ["N", 0.0, 0.5, 0.177], ["N", 0.1667, 0.8333, 0.177], ["N", 0.0, 0.0, 0.177], ["N", 0.1667, 0.3333, 0.177], ["N", 0.3333, 0.6667, 0.177], ["N", 0.3333, 0.1667, 0.177], ["N", 0.5, 0.5, 0.177], ["N", 0.6667, 0.8333, 0.177], ["N", 0.5, 0.0, 0.177], ["N", 0.6667, 0.3333, 0.177], ["N", 0.8333, 0.6667, 0.177], ["N", 0.8333, 0.1667, 0.177], ["Ga", 0.0, 0.5, 0.2181], ["Ga", 0.1667, 0.8333, 0.2181], ["Ga", 0.0, 0.0, 0.2181], ["Ga", 0.1667, 0.3333, 0.2181], ["Ga", 0.3333, 0.6667, 0.2181], ["Ga", 0.3333, 0.1667, 0.2181], ["Ga", 0.5, 0.5, 0.2181], ["Ga", 0.6667, 0.8333, 0.2181], ["Ga", 0.5, 0.0, 0.2181], ["Ga", 0.6667, 0.3333, 0.2181], ["Ga", 0.8333, 0.6667, 0.2181], ["Ga", 0.8333, 0.1667, 0.2181], ["N", 0.1667, 0.6667, 0.2315], ["N", 0.3333, 1.0, 0.2315], ["N", 0.1667, 0.1667, 0.2315], ["N", 0.3333, 0.5, 0.2315], ["N", 0.5, 0.8333, 0.2315], ["N", 0.5, 0.3333, 0.2315], ["N", 0.6667, 0.6667, 0.2315], ["N", 0.8333, 1.0, 0.2315], ["N", 0.6667, 0.1667, 0.2315], ["N", 0.8333, 0.5, 0.2315], ["N", 0.0, 0.8333, 0.2315], ["N", 1.0, 0.3333, 0.2315], ["H", 0.3333, 1.0, 0.2529], ["H", 0.1667, 0.1667, 0.2529], ["H", 0.3333, 0.5, 0.2529], ["H", 0.5, 0.8333, 0.2529], ["H", 0.6667, 0.6667, 0.2529], ["H", 0.6667, 0.1667, 0.2529], ["H", 0.8333, 0.5, 0.2529], ["H", 0.0, 0.8333, 0.2529], ["H", 1.0, 0.3333, 0.2529], ["O", 0.4141, 0.3474, 0.8053], ["Ti", 0.8253, 0.8496, 0.6437], ["O", 0.1717, 0.3008, 0.9611], ["O", 0.8395, 0.4494, 0.7899], ["O", 0.3844, 0.0941, 0.8269], ["O", 0.0387, 0.9613, 0.8216], ["O", 0.563, 0.8229, 0.8783], ["O", 0.1925, 0.9764, 0.6722], ["O", 0.4497, 0.3841, 0.7418], ["O", 0.0207, 0.5234, 0.6254], ["O", 0.621, 0.1662, 0.7235], ["O", 0.8362, 0.9755, 0.8579], ["O", 0.0077, 0.0445, 0.7671], ["Ge", 0.3375, 0.9936, 0.9475], ["O", 0.375, 0.5231, 0.8571], ["Ti", 0.9316, 0.5525, 0.9319], ["O", 0.5097, 0.0316, 0.9594], ["Ti", 0.4047, 0.7851, 0.7052], ["Ti", 0.7047, 0.013, 0.8685], ["O", 0.7159, 0.4451, 0.74], ["O", 0.2708, 0.9587, 0.9135], ["O", 0.5075, 0.1923, 0.7718], ["O", 0.364, 0.3071, 0.9147], ["O", 0.1202, 0.154, 0.6976], ["Ti", 0.3141, 0.9709, 0.6486], ["Ti", 0.0015, 0.4327, 0.7944], ["Ge", 0.51, 0.3132, 0.6418], ["O", 0.2244, 0.834, 0.9644], ["O", 0.6635, 0.3314, 0.6249], ["O", 0.3227, 0.1328, 0.9618], ["O", 0.0689, 0.8967, 0.7222], ["Ge", 0.034, 0.9237, 0.7863], ["Ge", 0.2412, 0.5126, 0.7503], ["O", 0.2316, 0.222, 0.8472], ["O", 0.4611, 0.9197, 0.7886], ["Ge", 0.0574, 0.979, 0.6916], ["O", 0.0933, 0.4691, 0.8687], ["O", 0.2166, 0.9723, 0.775], ["Ti", 0.5587, 0.2778, 0.7374], ["O", 0.6552, 0.8472, 0.6292], ["Ge", 0.6534, 0.5928, 0.9381], ["O", 0.545, 0.7419, 0.8202], ["Ti", 0.3233, 0.5065, 0.6574], ["O", 0.983, 0.542, 0.9655], ["Ge", 0.8756, 0.0904, 0.7675], ["O", 0.6581, 0.5751, 0.7834], ["O", 0.7758, 0.6146, 0.9629], ["Ti", 0.5212, 0.3188, 0.8997], ["Ti", 0.0916, 0.8477, 0.8994], ["O", 0.3206, 0.7426, 0.8484], ["Ti", 0.5921, 0.846, 0.9255], ["O", 0.5201, 0.3284, 0.8616], ["Ti", 0.2836, 0.2914, 0.7142], ["O", 0.5759, 0.8841, 0.7198], ["O", 0.3091, 0.62, 0.7212], ["Ti", 0.0211, 0.3985, 0.6473], ["O", 0.0996, 0.5214, 0.7632], ["O", 0.08, 0.7559, 0.8675], ["O", 0.6666, 0.4748, 0.9152], ["O", 0.8548, 0.1808, 0.9619], ["Ge", 0.3941, 0.2533, 0.8357], ["O", 0.2625, 0.5825, 0.9672], ["O", 0.365, 0.6667, 0.6251], ["O", 0.8484, 0.2251, 0.6282], ["Ti", 0.8064, 0.5645, 0.7706], ["Ge", 0.258, 0.6359, 0.9332], ["O", 0.1898, 0.3455, 0.7374], ["Ge", 0.3189, 0.3998, 0.9377], ["O", 0.3832, 0.867, 0.6695], ["O", 0.9445, 0.7198, 0.9198], ["O", 0.0566, 0.5875, 0.8191], ["O", 0.8706, 0.3603, 0.6724], ["O", 0.3459, 0.1506, 0.7217], ["Ti", 0.2444, 0.9714, 0.7344], ["O", 0.7955, 0.2098, 0.8713], ["O", 0.9141, 0.2415, 0.7851], ["Ti", 0.1942, 0.3822, 0.847], ["O", 0.9453, 0.7525, 0.7748], ["Ti", 0.4753, 0.4701, 0.7766], ["O", 0.4998, 0.9796, 0.6266], ["O", 0.1722, 0.4976, 0.6717], ["O", 0.6965, 0.0752, 0.6769], ["O", 0.8181, 0.7015, 0.6275], ["Ti", 0.7211, 0.2289, 0.6566], ["Ge", 0.485, 0.8208, 0.6444], ["O", 0.8869, 0.8793, 0.6799], ["O", 0.4763, 0.447, 0.6298], ["O", 0.8456, 0.1056, 0.7314], ["O", 0.4065, 0.7926, 0.9258], ["O", 0.1987, 0.8524, 0.6246], ["Ge", 0.4549, 0.7033, 0.8526], ["O", 0.5611, 0.1887, 0.9117], ["Ge", 0.6912, 0.0624, 0.714], ["O", 0.9868, 0.0131, 0.9606], ["Ti", 0.3987, 0.0405, 0.7925], ["O", 0.4663, 0.6969, 0.6722], ["O", 0.1465, 0.4096, 0.8141], ["O", 0.6331, 0.7038, 0.9165], ["Ti", 0.1337, 0.6417, 0.8521], ["O", 0.6948, 0.0302, 0.9137], ["O", 0.6408, 0.8449, 0.9616], ["O", 0.6927, 0.3105, 0.962], ["Ti", 0.9568, 0.3064, 0.8879], ["O", 0.1115, 0.6225, 0.9165], ["O", 0.1709, 0.3707, 0.6291], ["Ti", 0.0278, 0.0521, 0.8542], ["O", 0.3676, 0.1537, 0.627], ["O", 0.9644, 0.9915, 0.6264], ["Ge", 0.992, 0.1603, 0.9474], ["O", 0.7298, 0.9444, 0.7823], ["O", 0.6297, 0.0179, 0.8345], ["Ge", 0.5957, 0.9065, 0.806], ["O", 0.38, 0.5638, 0.7735], ["O", 0.0592, 0.9829, 0.885], ["O", 0.8623, 0.3621, 0.9172], ["O", 0.0126, 0.2131, 0.9135], ["O", 0.553, 0.2476, 0.6711], ["O", 0.2814, 0.5033, 0.9164], ["O", 0.032, 0.2256, 0.8612], ["Ti", 0.6982, 0.2014, 0.9353], ["O", 0.3574, 0.4011, 0.6827], ["O", 0.4812, 0.4939, 0.9587], ["O", 0.3217, 0.8737, 0.724]]}, "definitions": "The barrier for holes is the channel's valence edge less the insulator's, and that for electrons is the insulator's conduction edge less the channel's. By our own rule, the glass's valence edge passes over one filled level for every 20 anions, which in oxides usually puts it 0.2 to 0.7 eV under the highest, and with nitrogen can put it further. Its conduction edge passes over up to as many empty levels that are spread over fewer than ten atoms.", "run_times": ["r²SCAN and HSE06 on the channel's crystal (4 atoms): 11 s on 16 vCPUs (Intel Xeon).", "melt, quench and vibrations of the glass with PET-MAD, 6 runs (105 atoms): 1,888 to 2,292 s each on 4 vCPUs (AMD EPYC).", "r²SCAN relaxation of the glass in the DFT code, 6 runs (105 atoms): 163 to 594 s each on 16 vCPUs (AMD EPYC, Intel Xeon).", "levels of the glass in the DFT code, once with HSE06 and twice with dielectric-dependent PBE0, 6 runs (105 atoms): 386 to 1,176 s each on 16 vCPUs (AMD EPYC, Intel Xeon).", "melt and quench of the insulator on the channel with PET-MAD, 10 runs (291 atoms): 1,417 to 1,939 s each on 16 vCPUs (AMD EPYC).", "r²SCAN relaxation of the stack in the DFT code, 10 runs (381 atoms): 364 to 1,526 s each on 16 vCPUs (AMD EPYC, Intel Xeon)."]}